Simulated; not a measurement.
{"formula": "CoPSe", "space_group": "Pbca", "property": "point defect", "of": {"defect": "Cl on Se's site"}, "method": {"name": "r²SCAN supercell at one k-point, searched from several starting structures in PBEsol, corrected for its size, and set against HSE06's band edges", "program": "VASP 6.6.1, with our DFT code for the band edges and the permittivity, and pydefect 0.10.1 for the correction"}, "notes": ["Charges from +1 to −1 were calculated, in a supercell of 96 atoms whose images lie 11.3 Å apart. There, at one mean-value k-point, away from Γ, VASP relaxed ten defect structures with PBEsol, and then, with r²SCAN, the best at each charge that the defect held. A relaxation stops, often at its first step in the second functional, once it is predicted to gain under 4 meV more in the first or 8 meV in the second, and that gain is counted. One that runs out of steps may have up to 50 meV left. The size correction (after Kumagai and Oba) uses a static permittivity of 22 to 23 by axis.", "Cl₂ is taken as no richer than at 1000 K and 1 bar, and all else is at 0 K.", "Only the nearest neighbours are listed, so longer bonds may be left out. HSE06 may make the gap of a non-magnetic compound of Co far too wide, as it does pyrite's by over 1 eV, so levels may lie nearer one edge or both than is given. The edges' error also passes into the formation energies of charged states, and of those with a shallow or localised carrier."], "caution": "Some of these results are doubtful; see the notes after them.", "structure": {"cell": {"a": 5.577, "b": 5.659, "c": 11.191}, "sites": [["Co", "8c", 0.0135, 0.1787, 0.1198], ["P", "8c", 0.1264, 0.6807, 0.5648], ["Se", "8c", 0.1184, 0.0703, 0.3237]], "relaxed_in": "r²SCAN", "starting_structure": "a calculated one from the Materials Project"}, "values": {"host_band_gap_eV": 1.47, "stable_charges": [1, 0], "further_charges_may_be_stable": true, "transition_levels": [{"charges": "+1/0", "above_valence_band_eV": 1.43, "below_conduction_band_eV": 0.04, "kind": "shallow donor"}], "formation_energy_with_fermi_level_at_valence_band_top_eV": {"+1": 0.64, "0": 2.07}, "formation_energy_with_fermi_level_in_mid_gap_eV": 1.37, "growth_for_these_energies": {"favours_the_defect": "most", "chemical_potentials_from_elements_at_0_K_eV": {"Cl": -1.24, "Se": -0.36}, "in_equilibrium_with": ["solid CoP₂ from the Materials Project", "solid CoCl₂ from the Materials Project"]}}, "ground_state": {"method": "r²SCAN", "program": "our DFT code", "energy_above_hull_meV_per_atom": 0, "magnetic_order": "none"}, "notes_on_the_results": {"notes": ["Aligned by the mean electrostatic potential, HSE06's valence-band top lies 0.32 eV below r²SCAN's, and its conduction-band bottom 0.32 eV above r²SCAN's, whose gap is 0.83 eV with the supercell's settings. Unless it is said below, a deep level stays put while those edges move, so its depth changes by that edge's shift.", "The level (+1/0) is shallow: no deeper state of its electron was found by a search that began in PBEsol, and a hydrogen-like model with a calculated band mass of 1.4 free-electron masses binds it by roughly 0.039 eV.", "At a charge of +1, it has 3 Co at 2.33 to 2.45 Å and 1 P at 2.52 Å, where Se had 1 P at 2.33 Å and 3 Co at 2.37 to 2.43 Å.", "This method can miss carriers that trap themselves on low-spin Co in its oxides, so it may miss one on Co here, and a shallow level may in truth be deep. At a charge of −1 the extra electrons spread widely from each of the search's usual starting structures that settled in PBEsol, whose conduction band lies too low. So four distorted starting structures were relaxed again at a k-point where that band lies 0.17 eV higher. None gave a settled structure with those electrons localised in the gap. A DX centre isn't ruled out.", "The remaining notes are on the crystal's structure and ground state.", "At its size, the gap in r²SCAN is typically 20 to 40% too narrow, by our tests, and can be under half the real one."], "on_the_method": {"known_error": "Twenty donors' levels were 0.15 eV from measured ones on average, but the seven deeper than 0.1 eV were 0.4 off and the worst 1.4; formation energies were 0.5 eV off for Schottky and Frenkel pairs, nearly all in halides, and a like calculation of neutral oxygen vacancies was 0.8 eV off."}}, "run_times": {"this_property": ["Our DFT code, r²SCAN single point (24 atoms, 24 k-points): 16 s on 4 vCPUs (Intel Xeon).", "Our DFT code, HSE06 single point with band energies (24 atoms, 75 k-points, bands at 6 k-points): 9.3 min on 32 vCPUs (Intel Xeon).", "Our DFT code, r²SCAN single point with band energies (24 atoms, 64 k-points, bands at 4 k-points): 47 s on 4 vCPUs (Intel Xeon).", "Our DFT code, r²SCAN DFPT Γ-point phonons, permittivity and Born charges with their ground state (24 atoms, 64 k-points, further k-points of its own for the field's response): 4.0 min on 16 vCPUs (Intel Xeon).", "pydefect, finite-size charge corrections, 9 runs: 2 s each on 4 vCPUs, summing to 18 s.", "Its runs, timed or not, include those on the perfect crystal, and any on an element, but not those behind its hull of competing phases."]}}